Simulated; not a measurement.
{"material": "amorphous B₆₀N₂₇H₈Si₅ at 2.475 g/cm³", "nominal_atomic_percent": {"B": 60.0, "H": 8.0, "N": 27.0, "Si": 5.0}, "how_its_cells_were_made": "Learned potentials (NEPs) cooled 6 melts of about 106 atoms (starting temperature 3500 to 4000 K) at 7.6 to 32 K/ps, at the stated density. Of several coolings of each, the amorphous one of lowest energy was annealed by the learned potential PET-MAD. The amorphous ones were 6 from NEP89. VASP, in r²SCAN+rVV10 without spin, then relaxed each glass's atoms at 0 K. Springs hindered gas molecules from forming while it was hot. The density is an input. So fast a quench leaves far more dangling bonds than a real film has, and the composition may really crystallise or unmix.", "cell": "Number 6 of 6. One cell's values scatter about the glass's.", "atoms_in_the_cell": {"B": 65, "H": 8, "N": 29, "Si": 6}, "structure": {"method": "A learned potential's quench, last relaxed in r²SCAN+rVV10 by our DFT code.", "cubic_cell_side_angstrom": 9.519, "positions_angstrom": {"B": [[1.62, 9.44, 0.87], [3.98, 6.89, 6.16], [5.92, 5.96, 2.03], [2.93, 3.51, 8.67], [0.32, 5.74, 2.49], [7.27, 3.51, 2.66], [5.04, 2.18, 9.26], [2.94, 0.69, 9.15], [2.47, 1.47, 7.69], [5.01, 3.97, 3.19], [7.43, 4.54, 0.53], [9.42, 4.04, 3.78], [5.21, 4.43, 6.14], [8.53, 1.61, 2.77], [4.19, 8.43, 6.89], [4.78, 1.03, 3.41], [3.84, 0.24, 4.64], [1.22, 7.86, 0.26], [0.96, 5.43, 4.07], [8.59, 9.41, 8.27], [1.76, 4.01, 4.53], [1.88, 7.65, 8.22], [1.93, 2.15, 9.1], [3.78, 9.19, 2.97], [1.56, 2.91, 1.16], [3.87, 2.47, 3.2], [2.79, 5.5, 4.08], [2.26, 9.24, 3.94], [9.39, 3.05, 1.3], [6.54, 7.77, 3.56], [4.75, 8.4, 5.31], [4.18, 7.58, 2.9], [7.36, 4.51, 7.49], [6.95, 2.08, 0.87], [1.37, 1.16, 3.54], [9.33, 9.16, 6.69], [7.16, 3.9, 5.03], [5.25, 4.64, 8.77], [2.41, 2.12, 2.34], [1.09, 7.35, 5.51], [0.67, 4.53, 1.16], [9.05, 1.24, 7.09], [5.33, 6.92, 7.43], [9.5, 9.1, 0.28], [4.93, 0.38, 6.09], [0.18, 8.0, 8.29], [7.1, 8.18, 6.0], [3.55, 3.76, 4.37], [2.77, 9.1, 7.64], [1.62, 6.76, 3.14], [2.15, 1.05, 5.09], [2.72, 8.56, 9.37], [7.09, 8.59, 8.45], [2.31, 0.36, 2.3], [8.33, 6.46, 2.22], [0.68, 2.02, 7.99], [1.3, 8.36, 6.84], [4.22, 6.66, 0.32], [9.13, 5.1, 5.93], [1.21, 0.71, 6.51], [3.73, 5.76, 1.63], [2.32, 2.52, 4.06], [0.6, 1.41, 0.35], [5.04, 9.05, 0.35], [3.84, 1.16, 1.94]], "H": [[1.65, 4.02, 5.72], [8.98, 7.06, 8.23], [6.64, 1.05, 8.57], [5.86, 6.28, 5.46], [8.2, 1.78, 6.47], [3.0, 6.11, 5.1], [6.09, 0.68, 5.98], [5.95, 0.95, 3.53]], "N": [[6.81, 3.39, 1.33], [8.42, 8.61, 5.62], [6.6, 7.79, 7.37], [6.44, 1.91, 9.05], [4.39, 3.47, 8.93], [0.47, 6.08, 5.36], [8.57, 4.19, 4.93], [8.75, 3.11, 2.75], [1.28, 8.0, 4.08], [4.05, 8.09, 0.27], [9.41, 0.8, 3.49], [3.14, 6.49, 2.94], [6.46, 8.69, 0.28], [6.59, 4.05, 6.33], [7.93, 7.9, 2.9], [5.15, 5.95, 6.13], [6.17, 8.03, 4.9], [7.54, 1.12, 1.84], [4.87, 4.91, 2.16], [2.15, 4.56, 8.07], [4.19, 3.55, 5.72], [6.42, 3.78, 3.76], [8.95, 4.08, 0.29], [6.7, 4.69, 8.73], [5.57, 7.16, 2.75], [8.78, 4.87, 7.3], [4.62, 6.01, 8.55], [4.3, 0.98, 0.36], [7.28, 5.8, 1.52]], "Si": [[2.88, 6.08, 7.65], [0.4, 4.02, 8.25], [3.73, 1.91, 6.2], [1.74, 6.07, 0.99], [9.09, 8.72, 4.03], [7.79, 9.03, 1.32]]}}, "density": {"method": "It's an input.", "g_per_cm3": 2.48}, "pressure": {"method": "The static pressure at that density, in r²SCAN+rVV10 by our DFT code.", "known_error": "It was within 1.5 GPa of VASP's in 19 films. It depends on the quench, and isn't a prediction of a deposited film's stress.", "gpa": 2.6}, "thermal_conductivity": {"method": "Calculated by the harmonic theory of Allen and Feldman, in r²SCAN+rVV10 without spin, by our plane-wave PAW DFT code. That relaxed the cell's atoms again at its volume, to 0.003 eV/Å, and found its force constants by perturbation theory, at 500 eV and the k-point (¼, ¼, ¼). They were interpolated to 4×4×4 wavevectors, with the long-ranged forces of the Born charges. A mode's diffusivity sums its couplings to the others by the heat flux, and we gave that sum's delta function a Gaussian's standard deviation of 2.1 meV, which is four spacings of the lower half of the modes. The modes have Bose–Einstein statistics, and the structure is frozen at every temperature. Anharmonicity, the long free paths of sound waves, any electrons' heat and a film's interfaces are left out.", "known_error": "It failed its check, and can read far too low. For 17 films of silicon nitride, silicon and carbon at room temperature, it gave a median 0.7 of the measured value, and 0.4 to 1.0 for eight in ten. It told them apart no better than one constant does. Hydrogenated silicon came out at a third of the measured value, and a bulk diamond-like carbon at under a tenth. Three carbon films read 0.8 to 1.5 at room temperature, and 0.4 to 0.9 at 100 K.", "cautions": ["Some of these results are doubtful; see the notes after them."], "at_300_k_w_per_m_k": 1.41, "along_x_y_and_z_at_300_k_w_per_m_k": [1.52, 1.39, 1.31], "by_temperature_w_per_m_k": {"100 K": 0.442, "150 K": 0.745, "200 K": 1.01, "250 K": 1.23, "300 K": 1.41, "400 K": 1.65, "500 K": 1.81, "600 K": 1.9}, "notes_on_the_results": {"cautions": ["In this cell, halving or doubling the Gaussian changes the value at 100 K by 24%."]}}, "dielectric_response": {"method": "Perturbation theory in r²SCAN+rVV10 by our DFT code, on a shifted 2×2×2 mesh, with the ions' part from the harmonic modes at Γ. One soft mode can dominate that part in a cell.", "known_error": "These weren't checked against measurements, and defect levels in a quenched cell's gap can inflate them. In 16 cells the electronic constant was a median 7% above that of a method in VASP, and the static one 11%.", "electronic_dielectric_constant": 8.79, "static_dielectric_constant": 12.4, "mean_born_charges_e": {"B": 0.82, "H": -0.13, "N": -2.4, "Si": 2.89}}, "run_times": ["r²SCAN+rVV10 relaxation, perturbation theory with a field and Allen–Feldman sums in our DFT code (108 atoms): 518 s on 16 vCPUs (AMD EPYC)."]}